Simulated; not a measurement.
{"formula": "Ag5VO4F2", "space_group": "Amm2", "property": "Seebeck coefficient against doping and temperature", "of": {"carriers": "holes"}, "method": {"name": "Boltzmann equation at a constant relaxation time, on HSE06's bands with spin–orbit coupling, as our own script fitted them to its levels and r²SCAN's", "program": "The DFT code and BoltzTraP2 26.3.1", "known_error": "In our only tests with gaps over 1 eV in r²SCAN, on three oxides and TiCoSb, whose gaps reach 2.2 eV, it fell short of all 14 measured coefficients, typically by a third."}, "notes": ["BoltzTraP2 interpolated the bands from 194 k-points that symmetry leaves distinct, and misses further points near the edges by about 2 meV.", "Each mass is that of one parabolic band with as many holes and the same conductivity or Seebeck coefficient.", "The values without an axis are for grains of all orientations side by side.", "While one sign of carrier conducts, the coefficient depends on how the relaxation time changes with energy, and not on its length. The second set of values has scattering in proportion to the density of states, which in doped crystals missed measurements by more, nearly always falling short, and sometimes had the wrong sign.", "Doping only moves the Fermi level in the static crystal's bands, which is crude at 10²¹ per cm³. Phonon drag and polarons are left out, and whether the crystal can be so doped or so heated isn't calculated.", "The remaining notes are on the crystal's structure and ground state.", "r²SCAN puts Cu's and Ag's filled d levels too high, so such a compound's gap is typically 0.8 to 1.5 eV too narrow, and can close."], "caution": "Some of these results are doubtful; see the notes after them.", "values": {"net_doping_per_cm3": [1e+18, 1e+19, 1e+20, 1e+21], "seebeck_coefficient_microvolt_per_K": {"300 K": [678, 479, 280, 88], "600 K": [737, 539, 340, 146], "900 K": [770, 572, 374, 176]}, "seebeck_coefficient_with_scattering_by_density_of_states_microvolt_per_K": {"300 K": [672, 474, 275, 80], "600 K": [727, 528, 330, 134], "900 K": [756, 557, 359, 159]}, "seebeck_coefficient_by_axis_microvolt_per_K": {"a": {"300 K": [683, 484, 285, 90], "600 K": [739, 540, 342, 145], "900 K": [770, 572, 373, 174]}, "b": {"300 K": [689, 491, 293, 110], "600 K": [785, 587, 390, 205], "900 K": [836, 638, 440, 243]}, "c": {"300 K": [672, 473, 275, 85], "600 K": [732, 533, 335, 140], "900 K": [764, 566, 367, 169]}}, "conductivity_over_relaxation_time_1e18_per_ohm_m_s": {"300 K": [0.013, 0.13, 1.3, 13], "600 K": [0.013, 0.13, 1.3, 12], "900 K": [0.012, 0.12, 1.2, 12]}, "conductivity_over_relaxation_time_by_axis_1e18_per_ohm_m_s": {"a": {"300 K": [0.019, 0.19, 1.9, 20], "600 K": [0.019, 0.19, 1.9, 19], "900 K": [0.018, 0.18, 1.8, 18]}, "b": {"300 K": [0.0012, 0.012, 0.12, 1.3], "600 K": [0.0014, 0.014, 0.14, 1.6], "900 K": [0.0018, 0.018, 0.18, 2.0]}, "c": {"300 K": [0.019, 0.19, 1.9, 18], "600 K": [0.018, 0.18, 1.8, 17], "900 K": [0.016, 0.16, 1.6, 16]}}, "fermi_level_below_the_valence_band_top_eV": {"300 K": [-0.15, -0.09, -0.03, 0.07], "600 K": [-0.34, -0.22, -0.1, 0.06], "900 K": [-0.54, -0.36, -0.18, 0.03]}, "conductivity_mass_in_electron_masses": {"300 K": [2.2, 2.2, 2.2, 2.2], "600 K": [2.2, 2.2, 2.2, 2.3], "900 K": [2.3, 2.3, 2.3, 2.4]}, "seebeck_mass_in_electron_masses": {"300 K": [4.2, 4.2, 4.0, 3.1], "600 K": [3.3, 3.3, 3.3, 2.9], "900 K": [2.8, 2.8, 2.8, 2.6]}, "highest_power_factor_over_relaxation_time_1e10_W_per_m_K2_s": {"300 K": 14, "600 K": 27, "900 K": 37}, "doping_at_that_power_factor_per_cm3": {"300 K": 4e+20, "600 K": 8e+20, "900 K": 1e+21}, "seebeck_coefficient_at_that_power_factor_microvolt_per_K": {"300 K": 171, "600 K": 167, "900 K": 176}, "gap_of_these_bands_eV": 1.97}, "structure": {"cell": {"a": 6.962, "b": 8.994, "c": 5.486}, "sites": [["Ag", "2a", 0, 0, 0], ["Ag", "8f", 0.2508, 0.1645, 0.3723], ["V", "2b", 0.5, 0, 0.8457], ["O", "4c", 0.3033, 0, 0.0364], ["O", "4e", 0.5, 0.1568, 0.6656], ["F", "4d", 0, 0.1875, 0.6635]], "relaxed_in": "r²SCAN", "starting_structure": "a calculated one from the Alexandria database"}, "ground_state": {"method": "r²SCAN", "program": "dft", "energy_above_hull_meV_per_atom": 24, "magnetic_order": "none"}, "notes_on_the_results": {"notes": ["The bands are r²SCAN's, corrected by a fit to HSE06's own levels at 40 k-points. Near the edges the fit misses a point that is left out of it by about 6 meV, on average.", "The bands have a gap of 1.97 eV, against a gap of 1.00 eV in r²SCAN with spin–orbit coupling.", "Within 0.3 eV of their top, the valence bands have maxima at the zone-boundary point k = (0.5, 0.5, 0.5) (one valley). Here k is in the reciprocal axes of the conventional cell. Valleys with a barrier of under 15 meV between them count as one.", "The highest power factor is sought among the dopings of 10¹⁷ to 10²¹ per cm³ that give the coefficient the carriers' own sign, and leave the Fermi level within 0.5 eV of the gap. At 900 K it is still rising at one of those limits."]}, "run_times": {"this_property": ["r²SCAN+SOC single point with band energies, 5 runs (12 atoms, 60 k-points): from 11 s (bands at 8 k-points) to 78 s (bands at 90 k-points) on 16 vCPUs (Intel Xeon), summing to 2.8 min.", "Gaussian-process model of a hybrid's correction to the bands, 3 runs: 2 to 3 s each on 4 vCPUs (AMD EPYC), summing to 7 s.", "HSE06+SOC single point with band energies, 2 runs (12 atoms, 24 k-points, light settings): 3.1 min (bands at 12 k-points) and 5.1 min (bands at 18 k-points) on 16 vCPUs (Intel Xeon).", "BoltzTraP2, band interpolation and Boltzmann transport (12 atoms, 14 bands, 194 irreducible k-points): 6 s on 4 vCPUs (AMD EPYC).", "BoltzTraP2, band interpolation and search for valleys (12 atoms, 14 bands, 194 irreducible k-points): 2 s on 4 vCPUs (AMD EPYC).", "Together these used 3.0 vCPU-hours."]}}